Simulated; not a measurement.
{"formula": "SrMg2Ge", "space_group": "P4/nmm", "property": "Bader charges", "method": {"name": "r²SCAN, with Bader's analysis of the density", "program": "our DFT code", "known_error": "In our tests on over 100 crystals, our DFT code's and VASP's mean charges of an element differed by 0.01 e in the median, and by about 0.3 e at most, in perchlorates, where our DFT code's match a calculation with all the electrons."}, "notes": ["Sites are numbered by element in the order of the structure's list, and are given only where an element's atoms differ by 0.05 e or more.", "A Bader charge is not an oxidation state: in a salt it's usually smaller, and in an alloy it also counts how the atoms share the space.", "Our own script averages the atoms' charges, and gives any maximum of the density on a bond between two like atoms of a non-metal or metalloid to those atoms.", "Electrons between the atoms, as in an electride, count as an atom's unless the density has a maximum there."], "values": {"mean_charges_e": {"Sr": 1.29, "Mg": 0.79, "Ge": -2.86}, "charges_of_unlike_sites_e": {"Mg1": 1.49, "Mg2": 0.08}, "mean_basin_volumes_Å3": {"Sr": 21.5, "Mg": 18.5, "Ge": 46.9}}, "structure": {"origin_choice": 2, "cell": {"a": 4.461, "c": 10.593}, "sites": [["Sr", "2c", 0.25, 0.25, 0.2518], ["Mg", "2a", 0.75, 0.25, 0], ["Mg", "2c", 0.25, 0.25, 0.5731], ["Ge", "2c", 0.25, 0.25, 0.8427]], "relaxed_in": "r²SCAN", "starting_structure": "a calculated one from the Alexandria database"}, "ground_state": {"method": "r²SCAN", "program": "our DFT code", "energy_above_hull_meV_per_atom": 79, "magnetic_order": "none"}, "run_times": {"this_property": ["Our DFT code, r²SCAN single point with Bader charges (8 atoms, 432 k-points): 21 s on 4 vCPUs (Intel Xeon)."]}}